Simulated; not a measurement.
{"material": "KTa₀.₂₅Nb₀.₇₅O₃/KNb₀.₇₅Sb₀.₂₅O₃ on SrZr₀.₅Ti₀.₅O₃(001)", "family": "junctions of perovskite oxides", "design": {"substrate": "SrZr0.5Ti0.5O3", "face": "001", "first": "KTa0.25Nb0.75O3", "second": "KNb0.75Sb0.25O3"}, "junction": "KTa₀.₂₅Nb₀.₇₅O₃/KNb₀.₇₅Sb₀.₂₅O₃ on SrZr₀.₅Ti₀.₅O₃(001)", "structure": "perovskite", "substrate": "SrZr₀.₅Ti₀.₅O₃", "face": "(001)", "method": {"program": "dft", "version": "0.2.0 for most permittivities and relaxations of superlattices", "settings": "PAW at 520 eV. Each layer is relaxed in r²SCAN as a strained bulk crystal. Its band edges are those of a dielectric-dependent hybrid, which is PBE0 with its share of exact exchange set once to the inverse of the layer's electronic permittivity in r²SCAN. r²SCAN adds the shifts from a finer k-mesh and from spin–orbit coupling. The potentials at the atoms of an r²SCAN superlattice line up the two layers, whose middles are held while the interfaces relax, and the barriers are the mean of its two interfaces'."}, "check_against_measurements": {"summary": "The barrier for holes was compared with five measured junctions (Schafranek et al., 2011; Treske et al., 2015; Baniecki et al., 2017; Kim et al., 2019; Hoffmann et al., 2026), which are too few for a verdict. Two of the five are photoemission values that their authors think 0.3 and 0.4 eV too small, and two more junctions were left out since laboratories disagree. Its mean error was 0.58 eV in a value, more than the measured values' mean size of 0.34 eV, and 0.43 eV in a change between two junctions, which beats predicting no change (0.73 eV) only through one of the five. Two barriers calculated as 1.1 eV were measured as 0.16 and 0.30 eV, and one calculated as −0.54 eV as 0.15 eV. HSE06, which hadn't been chosen beforehand, did better on the same five, with 0.37 eV in a value and 0.16 eV in a change. The barrier for electrons did worse than predicting no change, with a mean error of 1.2 eV on six junctions, whose values were derived from valence offsets and gaps, or from tunnelling fits that their authors call underestimates (Kim et al., 2017 and 2019; Cho et al., 2021). Alloys and the gaps are unchecked.", "properties": {"barrier for holes": {"bar": "missed, with too few cases, an error in a change of 0.43 eV, against a bar of 0.35 and 0.73 for predicting no change, and an error in a value of 0.58 eV, against a bar of 0.17", "least_change_taken_as_resolved": "0.75 eV"}}, "failed": {"barrier for electrons": "an error in a change of 0.83 eV, against a bar of 0.13 and 0.27 for predicting no change"}}, "warnings": "An alloy is one small ordered cell, the interfaces are undoped, and the atoms don't vibrate. Whether a layer could be grown, or would relax its strain, separate or take another structure, is untested. Each bulk layer keeps a centre of inversion, so a ferroelectric is calculated unpolarised. The superlattice's free planes can polarise. In five junctions with a titanate, barring their moves in the plane changed the r²SCAN line-up by up to 0.05 eV. Relaxed in the DFT code's r²SCAN, eleven alloys' lattice constants lay from 0.1% below to 0.8% above the interpolated ones, so an alloy's strains can be out by that much. Two B cations in equal amounts are in rock-salt order, whose gap may be far from a random alloy's. The layers share an AO plane at one interface and a BO₂ plane at the other, and the barriers are the mean of the two. Those planes leave no charge even where the cations' valences differ, so any electron gas is left out.", "definitions": "The barrier for electrons is the second layer's conduction edge less the first's, and that for holes is the first's valence edge less the second's. Of the four methods, the last is the result, and the only one that the check against measurements speaks of. The substrate only sets the lattice in the plane. Strain is positive under tension, against a lattice that in an alloy is interpolated linearly between calculated ones.", "barriers_from_the_first_layer_into_the_second_eV": {"r²SCAN": {"electrons": -0.026, "holes": 0.035}, "HSE06": {"electrons": -0.044, "holes": 0.052}, "dielectric-dependent hybrid": {"electrons": -0.005, "holes": 0.138}, "that hybrid with spin–orbit coupling": {"electrons": 0.011, "holes": 0.141}}, "calculated_alignment": "between straddling and staggered, as one barrier is under 0.1 eV", "layers": [{"material": "KTa₀.₂₅Nb₀.₇₅O₃", "is_an_ordered_model_of_an_alloy": true, "strains_along_the_cell_vectors_in_the_plane_percent": [0.34, 0.34], "principal_strains_in_the_plane_percent": [0.34, 0.34], "strain_along_the_growth_percent": -0.12, "mean_bonds_A": {"Ta–O": 1.999, "Nb–O": 2.002}, "mean_B_O_B_angles_degrees": {"in the plane": 180.0, "across the plane": 180.0}, "electronic_permittivity_r2scan": 5.53, "share_of_exact_exchange": 0.181, "orbitals_of_the_edges_r2scan": {"valence": {"O 2p": 1.0}, "conduction": {"Ta 5d": 0.016, "Nb 4d": 0.984}}, "gap_eV": {"r²SCAN": 1.973, "HSE06": 2.858, "dielectric-dependent hybrid": 3.021, "that hybrid with spin–orbit coupling": 2.997}, "structure_before_relaxing_A": {"symbols": ["O", "O", "O", "O", "O", "O", "O", "O", "O", "O", "O", "O", "Ta", "Nb", "Nb", "Nb", "K", "K", "K", "K"], "cell": [[5.668, 0.0, 0.0], [0.0, 5.668, 0.0], [0.0, 0.0, 7.972921]], "positions": [[1.2753, 1.5587, -0.19932], [4.1093, 1.2753, 0.19932], [1.5587, 4.3927, -0.19932], [4.3927, 4.1093, 0.19932], [0.283404, 0.0, 1.99323], [2.550596, 2.834, 1.99323], [1.2753, 1.5587, 4.185781], [4.1093, 1.2753, 3.78714], [1.5587, 4.3927, 4.185781], [4.3927, 4.1093, 3.78714], [-0.283404, 0.0, 5.979691], [3.117404, 2.834, 5.979691], [0.0, 0.0, 0.0], [2.834, 2.834, 0.0], [0.0, 0.0, 3.986461], [2.834, 2.834, 3.986461], [2.834, 0.0, 1.99323], [0.0, 2.834, 1.99323], [2.834, 0.0, 5.979691], [0.0, 2.834, 5.979691]]}, "structure_after_relaxing_A": {"symbols": ["O", "O", "O", "O", "O", "O", "O", "O", "O", "O", "O", "O", "Ta", "Nb", "Nb", "Nb", "K", "K", "K", "K"], "cell": [[5.668, 0.0, 0.0], [-0.0, 5.668, 0.0], [1e-06, -7e-06, 7.979574]], "positions": [[1.415546, 1.415517, 7.979575], [4.252469, 1.415534, 1.6e-05], [1.415532, 4.252459, 7.979558], [4.252454, 4.252477, -1e-06], [1.3e-05, 1.5e-05, 1.993633], [2.834, 2.833999, 1.994546], [1.417014, 1.417004, 3.989787], [4.251036, 1.416984, 3.989771], [1.416964, 4.251009, 3.989804], [4.250987, 4.250989, 3.989788], [5.667987, -2.2e-05, 5.985941], [2.834, 2.833994, 5.985029], [-0.0, -0.0, -0.0], [2.834, 2.834, -0.0], [0.0, -3e-06, 3.989787], [2.834, 2.833997, 3.989787], [2.834005, -1e-05, 1.997989], [7e-06, 2.834011, 1.997974], [2.833996, 3e-06, 5.981585], [-6e-06, 2.833982, 5.9816]]}}, {"material": "KNb₀.₇₅Sb₀.₂₅O₃", "is_an_ordered_model_of_an_alloy": true, "strains_along_the_cell_vectors_in_the_plane_percent": [0.5, 0.5], "principal_strains_in_the_plane_percent": [0.5, 0.5], "strain_along_the_growth_percent": -0.22, "mean_bonds_A": {"Nb–O": 1.999, "Sb–O": 2.0}, "mean_B_O_B_angles_degrees": {"in the plane": 180.0, "across the plane": 180.0}, "electronic_permittivity_r2scan": 5.09, "share_of_exact_exchange": 0.196, "orbitals_of_the_edges_r2scan": {"valence": {"O 2p": 1.0}, "conduction": {"Nb 4d": 1.0}}, "gap_eV": {"r²SCAN": 1.981, "HSE06": 2.866, "dielectric-dependent hybrid": 3.153, "that hybrid with spin–orbit coupling": 3.15}, "structure_before_relaxing_A": {"symbols": ["O", "O", "O", "O", "O", "O", "O", "O", "O", "O", "O", "O", "Nb", "Nb", "Nb", "Sb", "K", "K", "K", "K"], "cell": [[5.668, 0.0, 0.0], [0.0, 5.668, 0.0], [0.0, 0.0, 7.952336]], "positions": [[1.2753, 1.5587, -0.198812], [4.1093, 1.2753, 0.198812], [1.5587, 4.3927, -0.198812], [4.3927, 4.1093, 0.198812], [0.283394, 0.0, 1.988084], [2.550606, 2.834, 1.988084], [1.2753, 1.5587, 4.17498], [4.1093, 1.2753, 3.777355], [1.5587, 4.3927, 4.17498], [4.3927, 4.1093, 3.777355], [-0.283394, 0.0, 5.964252], [3.117394, 2.834, 5.964252], [0.0, 0.0, 0.0], [2.834, 2.834, 0.0], [0.0, 0.0, 3.976168], [2.834, 2.834, 3.976168], [2.834, 0.0, 1.988084], [0.0, 2.834, 1.988084], [2.834, 0.0, 5.964252], [0.0, 2.834, 5.964252]]}, "structure_after_relaxing_A": {"symbols": ["O", "O", "O", "O", "O", "O", "O", "O", "O", "O", "O", "O", "Nb", "Nb", "Nb", "Sb", "K", "K", "K", "K"], "cell": [[5.668, 0.0, 0.0], [-0.0, 5.668, 0.0], [-3e-06, 7e-06, 7.958248]], "positions": [[1.417222, 1.417228, 7.958242], [4.250789, 1.417215, 4e-06], [1.417208, 4.250792, 7.958244], [4.250775, 4.250779, 5e-06], [7e-06, 1.1e-05, 1.98963], [2.83399, 2.834002, 1.989005], [1.416463, 1.416462, 3.97913], [4.251536, 1.416468, 3.979118], [1.416461, 4.251539, 3.97913], [4.251534, 4.251545, 3.979118], [5.66799, -4e-06, 5.968618], [2.834007, 2.834005, 5.969243], [0.0, 0.0, -0.0], [2.834, 2.834, -0.0], [-1e-06, 4e-06, 3.979124], [2.833999, 2.834004, 3.979124], [2.834007, 0.0, 1.984931], [-1e-05, 2.833988, 1.984933], [2.83399, 7e-06, 5.973317], [7e-06, 2.834019, 5.973314]]}}], "superlattice": {"thicknesses_A": {"KNb₀.₇₅Sb₀.₂₅O₃": 21.9, "KTa₀.₂₅Nb₀.₇₅O₃": 25.9}, "atoms_held": [1, 3, 6, 8, 11, 14, 17, 20, 23, 26, 29, 31, 34, 36, 39, 42, 45, 48, 51, 53, 56, 59, 63, 66, 70, 73, 76, 79, 82, 85, 89, 92, 95, 98, 102, 105, 108, 111, 115, 118], "structure_before_relaxing_A": {"symbols": ["O", "O", "O", "O", "O", "O", "O", "O", "O", "O", "O", "O", "O", "O", "O", "O", "O", "O", "O", "O", "O", "O", "O", "O", "O", "O", "O", "O", "O", "O", "O", "O", "O", "Nb", "Nb", "Nb", "Nb", "Nb", "Nb", "Nb", "Nb", "Sb", "Sb", "Sb", "K", "K", "K", "K", "K", "K", "K", "K", "K", "K", "K", "O", "O", "O", "O", "O", "O", "O", "O", "O", "O", "O", "O", "O", "O", "O", "O", "O", "O", "O", "O", "O", "O", "O", "O", "O", "O", "O", "O", "O", "O", "O", "O", "O", "O", "O", "O", "O", "O", "O", "Ta", "Ta", "Ta", "Nb", "Nb", "Nb", "Nb", "Nb", "Nb", "Nb", "Nb", "Nb", "Nb", "K", "K", "K", "K", "K", "K", "K", "K", "K", "K", "K", "K", "K"], "cell": [[5.668, 0.0, 0.0], [-0.0, 5.668, 0.0], [-5e-06, -4e-06, 47.818798]], "positions": [[1.41722, 1.417217, 47.818792], [1.417222, 1.417228, 7.958242], [1.417219, 1.417235, 15.91649], [4.250786, 1.417222, 7.958252], [4.250783, 1.417229, 15.9165], [1.417211, 4.250785, -4e-06], [1.417208, 4.250792, 7.958244], [1.417205, 4.250799, 15.916492], [4.250772, 4.250786, 7.958253], [4.250769, 4.250793, 15.916501], [7e-06, 1.1e-05, 1.98963], [4e-06, 1.8e-05, 9.947878], [1e-06, 2.5e-05, 17.906126], [2.83399, 2.834002, 1.989005], [2.833987, 2.834009, 9.947253], [2.833984, 2.834016, 17.905501], [1.416463, 1.416462, 3.97913], [1.41646, 1.416469, 11.937378], [1.416457, 1.416476, 19.895626], [4.251536, 1.416468, 3.979118], [4.251533, 1.416475, 11.937366], [4.25153, 1.416482, 19.895614], [1.416461, 4.251539, 3.97913], [1.416458, 4.251546, 11.937378], [1.416455, 4.251553, 19.895626], [4.251534, 4.251545, 3.979118], [4.251531, 4.251552, 11.937366], [4.251528, 4.251559, 19.895614], [5.66799, 5.667996, 5.968618], [5.667987, 3e-06, 13.926866], [2.834007, 2.834005, 5.969243], [2.834004, 2.834012, 13.927491], [2.834001, 2.834019, 21.885739], [-0.0, -0.0, 0.0], [5.667997, 7e-06, 7.958248], [5.667994, 1.4e-05, 15.916496], [2.833997, 2.834007, 7.958248], [2.833994, 2.834014, 15.916496], [5.667999, 4e-06, 3.979124], [5.667996, 1.1e-05, 11.937372], [5.667993, 1.8e-05, 19.89562], [2.833999, 2.834004, 3.979124], [2.833996, 2.834011, 11.937372], [2.833993, 2.834018, 19.89562], [2.834007, -0.0, 1.984931], [2.834004, 7e-06, 9.943179], [2.834001, 1.4e-05, 17.901427], [5.66799, 2.833988, 1.984933], [5.667987, 2.833995, 9.943181], [5.667984, 2.834002, 17.901429], [2.83399, 7e-06, 5.973317], [2.833987, 1.4e-05, 13.931565], [7e-06, 2.834019, 5.973314], [4e-06, 2.834026, 13.931562], [1e-06, 2.834033, 21.88981], [1.415537, 1.415541, 23.880076], [1.415538, 1.415534, 31.85965], [1.415539, 1.415527, 39.839224], [4.252461, 1.415551, 23.880091], [4.252462, 1.415544, 31.859665], [4.252463, 1.415537, 39.839239], [4.252469, 1.415534, 1.6e-05], [1.415523, 4.252483, 23.880059], [1.415524, 4.252476, 31.859633], [1.415525, 4.252469, 39.839207], [4.252446, 4.252494, 23.880074], [4.252447, 4.252487, 31.859648], [4.252448, 4.25248, 39.839222], [4.252454, 4.252477, -1e-06], [5e-06, 3.2e-05, 25.873708], [6e-06, 2.5e-05, 33.853282], [7e-06, 1.8e-05, 41.832856], [2.833992, 2.834016, 25.874621], [2.833993, 2.834009, 33.854195], [2.833994, 2.834002, 41.833769], [1.417006, 1.417021, 27.869862], [1.417007, 1.417014, 35.849436], [1.417008, 1.417007, 43.82901], [4.251028, 1.417001, 27.869846], [4.251029, 1.416994, 35.84942], [4.25103, 1.416987, 43.828994], [1.416956, 4.251026, 27.869879], [1.416957, 4.251019, 35.849453], [1.416958, 4.251012, 43.829027], [4.250979, 4.251006, 27.869863], [4.25098, 4.250999, 35.849437], [4.250981, 4.250992, 43.829011], [5.667978, 2e-06, 21.886442], [5.667979, 5.667995, 29.866016], [5.66798, 5.667988, 37.84559], [5.667981, 5.667981, 45.825164], [2.833992, 2.834011, 29.865104], [2.833993, 2.834004, 37.844678], [2.833994, 2.833997, 45.824252], [5.667992, 1.7e-05, 23.880075], [5.667993, 1e-05, 31.859649], [5.667994, 3e-06, 39.839223], [2.833992, 2.834017, 23.880075], [2.833993, 2.83401, 31.859649], [2.833994, 2.834003, 39.839223], [2.834, 2.834, -0.0], [5.667992, 1.4e-05, 27.869862], [5.667993, 7e-06, 35.849436], [5.667994, 0.0, 43.82901], [2.833992, 2.834014, 27.869862], [2.833993, 2.834007, 35.849436], [2.833994, 2.834, 43.82901], [2.833997, 7e-06, 25.878064], [2.833998, 0.0, 33.857638], [2.833999, 5.667993, 41.837212], [-1e-06, 2.834028, 25.878049], [0.0, 2.834021, 33.857623], [1e-06, 2.834014, 41.837197], [2.833987, 2.7e-05, 21.882086], [2.833988, 2e-05, 29.86166], [2.833989, 1.3e-05, 37.841234], [2.83399, 6e-06, 45.820808], [5.667986, 2.833999, 29.861675], [5.667987, 2.833992, 37.841249], [5.667988, 2.833985, 45.820823]]}, "structure_after_relaxing_A": {"symbols": ["O", "O", "O", "O", "O", "O", "O", "O", "O", "O", "O", "O", "O", "O", "O", "O", "O", "O", "O", "O", "O", "O", "O", "O", "O", "O", "O", "O", "O", "O", "O", "O", "O", "Nb", "Nb", "Nb", "Nb", "Nb", "Nb", "Nb", "Nb", "Sb", "Sb", "Sb", "K", "K", "K", "K", "K", "K", "K", "K", "K", "K", "K", "O", "O", "O", "O", "O", "O", "O", "O", "O", "O", "O", "O", "O", "O", "O", "O", "O", "O", "O", "O", "O", "O", "O", "O", "O", "O", "O", "O", "O", "O", "O", "O", "O", "O", "O", "O", "O", "O", "O", "Ta", "Ta", "Ta", "Nb", "Nb", "Nb", "Nb", "Nb", "Nb", "Nb", "Nb", "Nb", "Nb", "K", "K", "K", "K", "K", "K", "K", "K", "K", "K", "K", "K", "K"], "cell": [[5.668, 0.0, 0.0], [0.0, 5.668, 0.0], [-5e-06, -4e-06, 47.818798]], "positions": [[1.454335, 1.418737, 47.811712], [1.417215, 1.417218, 7.958243], [1.375337, 1.414398, 15.921238], [4.250779, 1.417218, 7.958253], [4.20879, 1.420481, 15.919314], [1.454335, 4.249259, 47.811712], [1.417215, 4.250782, 7.958243], [1.375337, 4.253601, 15.921238], [4.250779, 4.250782, 7.958253], [4.20879, 4.247518, 15.919314], [0.014666, -0.0, 1.983929], [4e-06, -0.0, 9.947878], [-0.01816, -1e-06, 17.910718], [2.845499, 2.834, 1.998216], [2.833987, 2.834, 9.947253], [2.822874, 2.833999, 17.910905], [1.413386, 1.416525, 3.982211], [1.416459, 1.416461, 11.937378], [1.412357, 1.414779, 19.896473], [4.251626, 1.413112, 3.982073], [4.251532, 1.416461, 11.937366], [4.25002, 1.415403, 19.900274], [1.413386, 4.251475, 3.982211], [1.416459, 4.251538, 11.937378], [1.412357, 4.25322, 19.896473], [4.251626, 4.254888, 3.982073], [4.251532, 4.251538, 11.937366], [4.25002, 4.252595, 19.900274], [5.668794, 5.668, 5.968989], [5.667987, -1e-06, 13.926866], [2.835102, 2.834, 5.968742], [2.834004, 2.833999, 13.927491], [2.832988, 2.833999, 21.882256], [-0.124076, -0.0, 0.005989], [5.667997, -0.0, 7.958248], [5.788764, -1e-06, 15.919928], [2.833997, 2.834, 7.958248], [2.954045, 2.833999, 15.920147], [5.664488, -0.0, 3.983886], [5.667996, -0.0, 11.937372], [5.666779, -1e-06, 19.898154], [2.831374, 2.834, 3.977927], [2.833996, 2.834, 11.937372], [2.831825, 2.833999, 19.900363], [2.802013, -0.0, 1.995706], [2.834004, -0.0, 9.943179], [2.860091, -1e-06, 17.915458], [5.639293, 2.834, 1.995683], [5.667987, 2.834, 9.943181], [5.691506, 2.833999, 17.915704], [2.832938, -0.0, 5.974907], [2.833987, -1e-06, 13.931565], [-0.00021, 2.834, 5.974887], [4e-06, 2.833999, 13.931562], [-0.025118, 2.833999, 21.887435], [1.441059, 1.416358, 23.888282], [1.415531, 1.415528, 31.859642], [1.446016, 1.416548, 39.837449], [4.277937, 1.414998, 23.884505], [4.252454, 1.415527, 31.859657], [4.280737, 1.416634, 39.839848], [4.289738, 1.414221, -0.005319], [1.441059, 4.25164, 23.888282], [1.415531, 4.25247, 31.859642], [1.446016, 4.251449, 39.83745], [4.277937, 4.253, 23.884505], [4.252454, 4.25247, 31.859657], [4.280737, 4.251363, 39.839848], [4.289733, 4.253777, 47.813479], [-0.003695, -1e-06, 25.880847], [6e-06, -1e-06, 33.853282], [0.002678, -2e-06, 41.828138], [2.823318, 2.833999, 25.86426], [2.833993, 2.833999, 33.854195], [2.829403, 2.833998, 41.837014], [1.381072, 1.413911, 27.872116], [1.416982, 1.416996, 35.849445], [1.381626, 1.416357, 43.828389], [4.212734, 1.421733, 27.868098], [4.251004, 1.416996, 35.849429], [4.213018, 1.419897, 43.828169], [1.381072, 4.254087, 27.872116], [1.416982, 4.251001, 35.849445], [1.381626, 4.25164, 43.828389], [4.212734, 4.246265, 27.868099], [4.251004, 4.251001, 35.849429], [4.213018, 4.248099, 43.828169], [5.679274, -1e-06, 21.89785], [5.652957, 5.667999, 29.868155], [5.66798, 5.667998, 37.84559], [5.666888, 5.667998, 45.813127], [2.820711, 2.833999, 29.863913], [2.833993, 2.833998, 37.844678], [2.83257, 2.833998, 45.835616], [5.577988, -1e-06, 23.879827], [5.667993, -1e-06, 31.859649], [5.580847, -2e-06, 39.84493], [2.739615, 2.833999, 23.883741], [2.833993, 2.833999, 31.859649], [2.744001, 2.833998, 39.83575], [2.709787, 2.834, -0.006996], [5.79791, -1e-06, 27.866709], [5.667993, -1e-06, 35.849436], [5.795579, -2e-06, 43.837602], [2.962419, 2.833999, 27.872769], [2.833993, 2.833999, 35.849436], [2.959217, 2.833998, 43.821065], [2.845346, -1e-06, 25.872145], [2.833998, -1e-06, 33.857638], [2.843531, 5.667998, 41.831562], [0.006228, 2.833999, 25.872231], [0.0, 2.833999, 33.857623], [0.006649, 2.833998, 41.831665], [2.813362, -1e-06, 21.887688], [2.862151, -1e-06, 29.872196], [2.833989, -2e-06, 37.841234], [2.837529, -2e-06, 45.824527], [5.697333, 2.833999, 29.872324], [5.667987, 2.833998, 37.841249], [5.669598, 2.833998, 45.823968]]}}, "run_times": ["r²SCAN relaxation of a strained layer in the DFT code, 4 runs (20 atoms): 44 to 50 s each on 16 vCPUs (Intel Xeon).", "r²SCAN bands and permittivity of a strained layer in the DFT code, 2 runs (20 atoms): 33 to 38 s each on 16 vCPUs (AMD EPYC).", "r²SCAN, HSE06, dielectric-dependent hybrid and spin–orbit levels of a strained layer in the DFT code, 2 runs (20 atoms): 93 to 96 s each on 16 vCPUs (AMD EPYC, Intel Xeon).", "r²SCAN relaxation of the superlattice (120 atoms): 148 s on 16 vCPUs (AMD EPYC)."]}